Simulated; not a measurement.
{"formula": "Cu2ZnSnTeSe3", "space_group": "Cm", "property": "Seebeck coefficient against doping and temperature", "of": {"carriers": "holes"}, "method": {"name": "Boltzmann equation at a constant relaxation time, on HSE06's bands with spin–orbit coupling, as our own script fitted them to its levels and r²SCAN's", "program": "The DFT code and BoltzTraP2 26.3.1", "known_error": "In our tests on five undoped semimetals at 300 K, it had the wrong sign in two, and missed the measured coefficients by 8 to 79 μV/K, while it gave another, Fe₂VAl, a false gap of about 1 eV. In later tests with the DFT code on ScAs and WSi₂, whose bands overlap by over 1 eV, it had the right signs, and missed their small coefficients by up to 7 μV/K. In our tests on 16 doped crystals with gaps under 1 eV in r²SCAN, it missed 66 measured coefficients by 20 μV/K in the median, and nine in ten by under 70."}, "notes": ["BoltzTraP2 interpolated the bands from 458 k-points that symmetry leaves distinct, and misses further points near the edges by about 2 meV.", "The undoped values hang on the gap, and the coefficient above all on the assumption that electrons and holes have the same relaxation time. At 300 K they hold only for a perfect crystal, since a real one's defects can outnumber so few carriers.", "Each mass is that of one parabolic band with as many holes and the same conductivity or Seebeck coefficient. Those are of the holes alone, and count the undoped crystal's own among them.", "The values without an axis are for grains of all orientations side by side. In so low a symmetry the axes are the conductivity's principal ones, which are found anew at each doping and temperature.", "While one sign of carrier conducts, the coefficient depends on how the relaxation time changes with energy, and not on its length. The second set of values has scattering in proportion to the density of states, which in doped crystals missed measurements by more, nearly always falling short, and sometimes had the wrong sign.", "Doping only moves the Fermi level in the static crystal's bands, which is crude at 10²¹ per cm³. Phonon drag and polarons are left out, and whether the crystal can be so doped or so heated isn't calculated.", "The remaining notes are on the crystal's structure and ground state.", "r²SCAN+rVV10 puts Cu's and Ag's filled d levels too high, so such a compound's gap is typically 0.6 to 1.1 eV too narrow, and can close."], "caution": "Some of these results are doubtful; see the notes after them.", "values": {"net_doping_per_cm3": [1e+18, 1e+19, 1e+20, 1e+21], "seebeck_coefficient_microvolt_per_K": {"300 K": [423, 239, 89, 41], "600 K": [491, 350, 181, 83], "900 K": [-33, 379, 250, 119]}, "seebeck_coefficient_with_scattering_by_density_of_states_microvolt_per_K": {"300 K": [289, 136, 32, 9], "600 K": [149, 239, 90, 23], "900 K": [-266, 74, 138, 40]}, "seebeck_coefficient_by_axis_microvolt_per_K": {"best conducting": {"300 K": [424, 238, 83, 40], "600 K": [501, 342, 172, 83], "900 K": [46, 385, 243, 120]}, "second": {"300 K": [430, 247, 92, 38], "600 K": [492, 356, 184, 76], "900 K": [-48, 379, 249, 110]}, "third": {"300 K": [406, 229, 106, 47], "600 K": [454, 368, 206, 92], "900 K": [-163, 362, 276, 132]}}, "conductivity_over_relaxation_time_1e18_per_ohm_m_s": {"300 K": [0.064, 0.6, 5.2, 41], "600 K": [0.056, 0.52, 4.7, 40], "900 K": [0.22, 0.5, 4.4, 38]}, "conductivity_over_relaxation_time_by_axis_1e18_per_ohm_m_s": {"best conducting": {"300 K": [0.11, 1.1, 8.7, 60], "600 K": [0.092, 0.87, 7.7, 59], "900 K": [0.3, 0.79, 7.0, 57]}, "second": {"300 K": [0.053, 0.51, 4.7, 38], "600 K": [0.049, 0.46, 4.3, 36], "900 K": [0.2, 0.45, 4.0, 34]}, "third": {"300 K": [0.027, 0.25, 2.1, 24], "600 K": [0.025, 0.22, 2.2, 24], "900 K": [0.16, 0.25, 2.2, 23]}}, "undoped_seebeck_coefficient_microvolt_per_K": {"300 K": -500, "600 K": -257, "900 K": -165}, "undoped_seebeck_coefficient_with_scattering_by_density_of_states_microvolt_per_K": {"300 K": -787, "600 K": -398, "900 K": -268}, "undoped_seebeck_coefficient_by_axis_microvolt_per_K": {"best conducting": {"300 K": -307, "600 K": -158, "900 K": -100}, "second": {"300 K": -581, "600 K": -287, "900 K": -185}, "third": {"300 K": -688, "600 K": -378, "900 K": -249}}, "undoped_conductivity_over_relaxation_time_1e18_per_ohm_m_s": {"300 K": 7.8e-05, "600 K": 0.026, "900 K": 0.25}, "undoped_conductivity_over_relaxation_time_by_axis_1e18_per_ohm_m_s": {"best conducting": {"300 K": 9.3e-05, "600 K": 0.032, "900 K": 0.31}, "second": {"300 K": 7.9e-05, "600 K": 0.025, "900 K": 0.23}, "third": {"300 K": 6.1e-05, "600 K": 0.02, "900 K": 0.19}}, "undoped_carriers_of_each_sign_per_cm3": {"300 K": 240000000000000.0, "600 K": 1.1e+17, "900 K": 1.4e+18}, "fermi_level_below_the_valence_band_top_eV": {"300 K": [-0.05, 0.02, 0.12, 0.37], "600 K": [-0.18, -0.05, 0.09, 0.35], "900 K": [-0.28, -0.15, 0.04, 0.33]}, "conductivity_mass_in_electron_masses": {"300 K": [0.44, 0.47, 0.55, 0.69], "600 K": [0.54, 0.54, 0.59, 0.71], "900 K": [0.61, 0.61, 0.64, 0.74]}, "seebeck_mass_in_electron_masses": {"300 K": [0.58, 0.62, 0.68, 1.4], "600 K": [0.74, 0.76, 0.87, 1.4], "900 K": [0.96, 0.97, 1.1, 1.5]}, "highest_power_factor_over_relaxation_time_1e10_W_per_m_K2_s": {"300 K": 7.6, "600 K": 27, "900 K": 54}, "doping_at_that_power_factor_per_cm3": {"300 K": 5e+20, "600 K": 1e+21, "900 K": 1e+21}, "seebeck_coefficient_at_that_power_factor_microvolt_per_K": {"300 K": 58, "600 K": 83, "900 K": 119}, "with_a_coefficient_of_at_least_100_microvolt_per_K": {"highest_power_factor_over_relaxation_time_1e10_W_per_m_K2_s": {"300 K": 4.5, "600 K": 26}, "doping_at_that_power_factor_per_cm3": {"300 K": 4e+19, "600 K": 6e+20}, "seebeck_coefficient_at_that_power_factor_microvolt_per_K": {"300 K": 143, "600 K": 100}}, "gap_of_these_bands_eV": 0.48}, "structure": {"cell": {"a": 8.192, "b": 8.128, "c": 7.076, "beta": 125.21}, "sites": [["Cu", "4b", 0, 0.2362, 0], ["Zn", "2a", 0.5027, 0, 0.5233], ["Sn", "2a", 0.0185, 0, 0.5169], ["Te", "2a", 0.6073, 0, 0.2358], ["Se", "2a", 0.1361, 0, 0.2477], ["Se", "4b", 0.1408, 0.258, 0.7822]], "relaxed_in": "r²SCAN+rVV10", "starting_structure": "a calculated one from the Open Quantum Materials Database"}, "ground_state": {"method": "r²SCAN+rVV10", "program": "dft", "energy_above_hull_meV_per_atom": 30, "magnetic_order": "none"}, "notes_on_the_results": {"notes": ["The bands are r²SCAN's, corrected by a fit to HSE06's own levels at 65 k-points. Near the edges the fit misses a point that is left out of it by about 25 meV, on average.", "The bands have a gap of 0.48 eV, against next to no gap or overlap in r²SCAN with spin–orbit coupling. HSE06 was made self-consistent on a thin k-mesh, which can widen a narrow gap by about 0.05 eV.", "Within 0.3 eV of their top, the valence bands have maxima at Γ (one valley) and at Γ (one valley, 0.10 eV lower). Near the valence band's top the fit misses one of HSE06's own levels by 31 meV, so a valley there may be only the fit's, and the holes' masses and coefficients may be well off.", "If the real crystal has a gap, even HSE06 may leave it too narrow or closed, since the structure was relaxed without one, which can move the bonds that set it.", "The undoped crystal's own electrons and holes change the coefficient by 10 μV/K or more up to 10¹⁸ per cm³ at 600 K and up to 10¹⁹ at 900 K, and the second set's often at heavier doping and lower temperature too. Those values, of which some even have their sign reversed, hang on the gap, and on giving electrons and holes the same relaxation time.", "The highest power factor is sought among the dopings of 10¹⁷ to 10²¹ per cm³ that give the coefficient the carriers' own sign, and leave the Fermi level within 0.5 eV of the gap. At 600 and 900 K it is still rising at one of those limits. At 300 and 600 K its coefficient is under 100 μV/K in size, so the carriers' own conduction of heat would leave a poor thermoelectric."]}, "run_times": {"this_property": ["r²SCAN single point (8 atoms, 60 k-points): 13 s on 4 vCPUs (AMD EPYC).", "r²SCAN single point (8 atoms, 432 k-points): 16 s on 16 vCPUs (AMD EPYC).", "r²SCAN single point with band energies, 2 runs (8 atoms, 245 k-points): 26 s (bands at 294 k-points) and 69 s (bands at 1,053 k-points) on 16 vCPUs (AMD EPYC).", "r²SCAN single point with band energies (8 atoms, 245 k-points, bands at 15 k-points): 37 s on 4 vCPUs (AMD EPYC).", "r²SCAN+SOC single point with band energies, 9 runs (8 atoms, 245 k-points): from 34 s (bands at 8 k-points) to 83 s (bands at 105 k-points) on 16 vCPUs (AMD EPYC), summing to 9.2 min.", "Gaussian-process model of a hybrid's correction to the bands, 5 runs: 2 to 3 s each on 4 vCPUs (Intel Xeon), summing to 12 s.", "HSE06+SOC single point with band energies, 4 runs (8 atoms, 16 k-points, light settings): from 3.1 min (bands at 13 k-points) to 4.4 min (bands at 18 k-points) on 16 vCPUs (AMD EPYC), summing to 15 min.", "BoltzTraP2, band interpolation and Boltzmann transport (8 atoms, 8 bands, 458 irreducible k-points): 20 s on 4 vCPUs (Intel Xeon).", "BoltzTraP2, band interpolation and search for valleys (8 atoms, 8 bands, 458 irreducible k-points): 18 s on 4 vCPUs (Intel Xeon).", "Together these used 7.0 vCPU-hours."]}}